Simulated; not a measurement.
{"material": "amorphous Ge₃₀Te₅₄Se₁₆", "family": "infrared chalcogenide glasses", "design": {"base": "Te", "second": "Ge", "second_percent": 30, "third": "Se", "third_percent": 16, "fourth": null, "fourth_percent": 0}, "nominal_atomic_percent": {"Ge": 30.0, "Se": 16.0, "Te": 54.0}, "method": "One cell of this glass, which learned potentials quenched from the melt and DFT then relaxed. One cell's values scatter about the glass's. The melts were cooled under a load, which was chosen to bring six trial glasses near their measured densities. So fast a quench leaves more disorder than a real glass has, and the composition may really crystallise or unmix. VASP then calculated the cells in r²SCAN+rVV10 at one k-point, without spin. A cell counts as relaxed if no force is over 0.15 eV/Å. A learned potential proposes how the ions follow a strain or a field, and directions in which it slides are pinned. That can leave one cell's modulus a fifth too high. The moduli are Voigt's averages, an upper bound. Neighbours are counted within 0.4 Å of the sum of their covalent radii but not across four-membered rings, and their means are over the atoms. The mean bond length averages each kind of bond's median. The formation energy is from the elements' crystals and molecules, whose runs had their own cutoff and k-meshes, with no correction. The electrons' responses are plain r²SCAN's. The spectrum is of independent electrons on a finer mesh, with the empty bands raised by HSE06's shift. Tauc's line is fitted where α is 100,000 to 400,000 per cm. The index is at 1550 nm, from that spectrum alone. The index leaves out the defects' absorption, below the Tauc gap or under 0.25 eV in r²SCAN. A nearly gapless cell's index can be a fifth from the others'.", "check_against_measurements": {"summary": "Against measurements on chalcogenide films and glasses, this method's mean error, and its root-mean-square error in a change, were: density 3% low and 4% (32 cases, and 1 with no value); Young's modulus 14% low and 20% (32 cases); index 7% high and 11% (18 cases); dielectric constant κ 4% high and 24% (8 cases, and 2 with no value); Tauc gap 22% low and 29% (27 cases). Over amorphous materials of all sorts, they were 1% high and 2% for 50 bond lengths, and 1% high and 13% for 53 coordination numbers. Between like materials the Tauc gap did no better than predicting no change. There were too few cases to judge dielectric constant κ. No formation energy or thermal conductivity was compared.", "properties": {"density": {"bar": "met", "least_change_taken_as_resolved": "10%"}, "Young's modulus": {"bar": "missed, with an error in a change of 20%, against a bar of 13% and 44% for predicting no change", "least_change_taken_as_resolved": "22%"}, "refractive index": {"bar": "missed, with an error in a change of 11%, against a bar of 3.5% and 22% for predicting no change", "least_change_taken_as_resolved": "13%"}, "mean bond length": {"bar": "missed, with an error in a change of 2.7% among films, against a bar of 2% and 22% for predicting no change", "least_change_taken_as_resolved": "4%"}, "mean coordination number": {"bar": "missed, with an error in a change of 13% (15% among films), against a bar of 10% and 69% for predicting no change", "least_change_taken_as_resolved": "17%"}}, "failed": {"Tauc gap, between like materials": "an error in a change of 29%, against a bar of 9% and 24% for predicting no change"}}, "atoms_in_the_cell": {"Ge": 30, "Se": 16, "Te": 54}, "density_g_per_cm3": 5.233, "youngs_modulus_gpa": 20.301, "mean_coordination": 2.62, "mean_bond_length_angstrom": 2.605, "formation_energy_ev_per_atom": -0.004, "static_dielectric_constant": 21.805, "refractive_index": 4.19, "tauc_gap_ev": 0.598, "bulk_modulus_gpa": 17.624, "shear_modulus_gpa": 7.76, "electronic_dielectric_constant": 14.284, "hse06_gap_between_levels_at_gamma_ev": 0.675, "failures": [], "structure_from_the_learned_potential": {"cubic_cell_side_angstrom": 14.814, "positions_angstrom": {"Ge": [[8.749, 6.023, 6.048], [11.303, 10.829, 7.581], [13.039, 12.255, 2.136], [10.732, 7.435, 13.311], [3.237, 0.009, 7.757], [7.541, 6.083, 9.557], [3.933, 10.985, 3.62], [5.638, 8.783, 11.921], [3.698, 10.496, 14.737], [1.405, 14.053, 1.283], [7.536, 4.632, 1.915], [12.397, 4.261, 6.951], [11.922, 9.29, 10.274], [12.713, 6.175, 1.609], [0.245, 2.798, 0.566], [6.057, 13.377, 1.188], [5.462, 6.318, 4.591], [14.769, 11.872, 10.264], [8.738, 1.136, 2.698], [3.399, 7.895, 12.37], [2.894, 4.338, 13.165], [8.445, 1.673, 10.032], [11.979, 0.837, 11.396], [6.791, 8.96, 7.17], [9.62, 5.525, 14.523], [13.036, 13.484, 9.346], [0.849, 6.792, 14.772], [0.73, 12.674, 4.935], [6.916, 13.815, 5.048], [3.318, 11.624, 9.458]], "Se": [[2.828, 13.11, 3.771], [8.906, 7.552, 7.975], [5.274, 4.961, 2.647], [7.514, 7.379, 11.637], [8.814, 3.401, 3.511], [2.215, 9.857, 12.985], [12.98, 9.202, 8.127], [10.19, 4.257, 7.982], [0.171, 5.98, 2.228], [11.032, 13.581, 10.666], [0.502, 4.525, 13.581], [8.707, 6.721, 1.59], [4.448, 12.755, 7.635], [12.275, 12.955, 7.148], [13.853, 13.87, 3.724], [10.018, 10.602, 9.583]], "Te": [[7.812, 11.868, 6.925], [12.515, 1.941, 5.797], [9.471, 14.337, 4.568], [0.946, 2.045, 4.042], [2.07, 13.257, 11.115], [2.771, 9.311, 2.028], [6.713, 1.287, 6.535], [7.778, 13.345, 14.098], [9.754, 1.706, 7.739], [0.83, 0.843, 13.613], [7.573, 3.873, 14.235], [1.472, 4.552, 5.108], [11.739, 4.114, 0.304], [12.687, 9.946, 3.313], [3.903, 6.368, 14.45], [6.42, 11.33, 2.782], [4.05, 1.12, 10.142], [9.869, 9.962, 1.432], [13.185, 2.626, 3.172], [3.087, 7.366, 5.05], [13.126, 14.542, 13.474], [4.031, 1.597, 5.902], [14.062, 4.76, 8.913], [11.06, 6.526, 3.677], [1.577, 3.714, 7.688], [6.242, 3.103, 10.036], [3.919, 9.858, 6.013], [12.865, 6.48, 5.727], [9.428, 9.678, 13.537], [9.826, 10.637, 5.447], [0.081, 10.153, 5.063], [13.738, 1.171, 9.465], [12.946, 8.037, 14.61], [3.698, 13.189, 14.717], [5.643, 10.489, 9.969], [13.411, 10.465, 12.06], [10.102, 2.595, 11.839], [4.178, 2.278, 13.942], [7.819, 13.96, 10.256], [10.669, 12.874, 1.055], [6.193, 4.789, 6.63], [7.308, 8.118, 4.531], [5.839, 14.24, 12.083], [3.001, 4.499, 10.595], [1.765, 6.974, 10.591], [5.222, 6.811, 8.31], [2.682, 2.54, 1.644], [10.572, 0.927, 0.86], [11.34, 6.819, 10.879], [0.755, 14.116, 7.167], [0.098, 11.862, 0.417], [1.25, 10.238, 8.667], [6.104, 0.857, 2.391], [6.126, 9.708, 14.294]]}}, "structure_relaxed_by_dft": {"cubic_cell_side_angstrom": 14.856, "positions_angstrom": {"Ge": [[8.729, 5.657, 6.247], [11.326, 10.893, 7.528], [13.169, 12.308, 2.19], [10.734, 7.464, 13.281], [3.315, 0.079, 7.7], [7.496, 6.045, 9.692], [4.053, 11.012, 3.632], [5.63, 8.801, 11.946], [3.789, 10.476, 14.85], [1.538, 14.124, 1.291], [7.516, 4.614, 1.892], [12.323, 4.255, 6.881], [12.011, 9.306, 10.195], [12.645, 6.209, 1.693], [0.264, 2.7, 0.647], [6.182, 13.42, 1.113], [5.482, 6.189, 4.673], [14.843, 11.869, 10.153], [8.921, 1.195, 2.671], [3.377, 7.902, 12.444], [2.813, 4.355, 13.27], [8.386, 1.619, 9.963], [12.047, 0.786, 11.486], [7.013, 8.865, 7.211], [9.567, 5.524, 14.452], [13.057, 13.492, 9.362], [0.734, 6.828, 0.023], [0.858, 12.758, 4.967], [6.991, 13.967, 5.042], [3.423, 11.71, 9.447]], "Se": [[3.005, 13.16, 3.853], [8.971, 7.328, 8.048], [5.248, 4.82, 2.722], [7.571, 7.492, 11.686], [8.938, 3.479, 3.45], [2.26, 9.903, 13.117], [13.103, 9.343, 8.071], [10.191, 4.169, 8.125], [0.061, 6.12, 2.353], [11.092, 13.568, 10.739], [0.411, 4.512, 13.773], [8.556, 6.737, 1.426], [4.57, 12.907, 7.669], [12.255, 13.044, 7.15], [14.032, 13.95, 3.72], [10.076, 10.612, 9.558]], "Te": [[7.829, 12.002, 6.945], [12.245, 1.986, 5.624], [9.581, 14.406, 4.56], [0.843, 2.253, 4.187], [2.067, 13.24, 11.106], [2.732, 9.405, 2.101], [6.701, 1.552, 6.373], [7.858, 13.342, 13.986], [9.618, 1.668, 7.569], [0.922, 0.845, 13.658], [7.614, 3.722, 14.292], [1.325, 4.806, 5.169], [11.657, 4.149, 0.375], [12.832, 10.039, 3.437], [3.925, 6.37, 14.502], [6.525, 11.359, 2.734], [3.928, 1.181, 10.146], [9.956, 9.954, 1.431], [13.225, 2.564, 2.981], [3.165, 7.408, 5.164], [13.31, 14.421, 13.468], [3.952, 1.583, 5.741], [14.025, 4.78, 8.844], [10.922, 6.732, 3.645], [1.521, 3.772, 7.698], [6.13, 3.061, 10.127], [4.155, 9.862, 5.994], [12.618, 6.587, 5.788], [9.624, 9.835, 13.568], [9.752, 10.646, 5.454], [0.238, 10.22, 5.089], [13.727, 1.148, 9.469], [12.942, 8.016, 14.668], [3.779, 13.156, 14.757], [5.725, 10.575, 10.036], [13.636, 10.341, 11.945], [10.068, 2.52, 11.79], [4.07, 2.282, 14.058], [7.652, 13.982, 10.106], [10.763, 12.855, 1.213], [5.997, 4.719, 6.876], [7.335, 7.959, 4.572], [5.874, 14.312, 12.13], [2.769, 4.529, 10.669], [1.5, 6.978, 10.917], [5.238, 6.958, 8.438], [2.637, 2.51, 1.839], [10.71, 0.901, 0.818], [11.44, 6.845, 10.854], [0.818, 14.255, 7.18], [0.106, 11.976, 0.354], [1.394, 10.359, 8.53], [6.281, 0.879, 2.297], [6.182, 9.635, 14.369]]}}, "run_times": ["melt and quench on a learned NEP in LAMMPS, and an anneal on PET-MAD-S 1.6, 6 runs (100 atoms): 941 to 1,398 s each on 4 vCPUs (AMD EPYC).", "r²SCAN+rVV10 relaxation in VASP, 6 runs (100 atoms): 719 to 1,216 s each on 16 vCPUs (AMD EPYC, Intel Xeon).", "r²SCAN response to a field in VASP, 4 runs (100 atoms): 2,917 to 4,299 s each on 16 vCPUs (AMD EPYC).", "r²SCAN+rVV10 force constants in VASP, 4 runs (100 atoms): 693 to 1,185 s each on 16 vCPUs (AMD EPYC).", "r²SCAN+rVV10 elastic constants in VASP, 6 runs (100 atoms): 857 to 1,564 s each on 16 vCPUs (AMD EPYC, Intel Xeon).", "HSE06 levels in VASP, 4 runs (100 atoms): 224 to 320 s each on 16 vCPUs (AMD EPYC, Intel Xeon).", "r²SCAN optical spectrum in VASP, 4 runs (100 atoms): 644 to 1,054 s each on 16 vCPUs (AMD EPYC)."]}